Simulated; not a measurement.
{"formula": "Ni5Ir2Zn", "space_group": "Fmm2", "property": "electric field gradients and quadrupole couplings", "method": {"name": "r²SCAN", "program": "our DFT code", "known_error": "These runs use our DFT code's usual PAW data, as the ground state did."}, "notes": ["The gradients are for atoms at rest. Vzz is the tensor's principal value of largest size. A coupling is the size of eQVzz/h, for the isotope's tabulated quadrupole moment Q (Stone, IAEA, INDC(NDS)-0833, 2021). A site's number counts its element's sites in the structure's order.", "Spin–orbit coupling is left out, which can move the gradients at and beside Ir. In our tests it moved some heavy elements' by next to nothing, and Bi's in Bi₂Se₃ by over half.", "The gradients are those of the magnetic state, whose order, uneven filling of the orbitals or slight distortion can give a site a gradient or an asymmetry that the structure's symmetry forbids. Where it makes a site's atoms differ, the largest is given. An NQR line leaves out the hyperfine field of that order, which would split it.", "The remaining notes are on the crystal's structure and ground state.", "r²SCAN can give a metal moments that are too large, or that the real one lacks, and can choose the wrong order."], "caution": "Some of these results are doubtful; see the notes after them.", "structure": {"cell": {"a": 5.186, "b": 8.345, "c": 8.788}, "sites": [["Ni", "4a", 0, 0, 0], ["Ni", "8b", 0.25, 0.25, 0.0804], ["Ni", "8d", 0.2459, 0, 0.2492], ["Ir", "8c", 0, 0.2453, 0.8284], ["Zn", "4a", 0, 0, 0.5051]], "relaxed_in": "r²SCAN", "starting_structure": "a calculated one from the Alexandria database"}, "values": {"sites": {"Ni1": {"Vzz_1e21_V_per_m2": -1.12, "asymmetry": 0.26, "isotope": "61Ni", "quadrupole_coupling_size_MHz": 4.38, "highest_NQR_line_MHz": 2.21}, "Ni2": {"Vzz_1e21_V_per_m2": 1.28, "asymmetry": 0.7, "isotope": "61Ni", "quadrupole_coupling_size_MHz": 5.01, "highest_NQR_line_MHz": 2.7}, "Ni3": {"Vzz_1e21_V_per_m2": 1.23, "asymmetry": 0.9, "isotope": "61Ni", "quadrupole_coupling_size_MHz": 4.84, "highest_NQR_line_MHz": 2.73}, "Ir": {"Vzz_1e21_V_per_m2": -4.22, "asymmetry": 0.32, "Vzz_axis": "along a (towards a neighbouring Ir)", "isotope": "191Ir", "quadrupole_coupling_size_MHz": 83.3, "highest_NQR_line_MHz": 42.3}, "Zn": {"Vzz_1e21_V_per_m2": -1.96, "asymmetry": 0.77, "isotope": "67Zn", "quadrupole_coupling_size_MHz": 5.77, "highest_NQR_line_MHz": 1.59}}}, "ground_state": {"method": "r²SCAN", "program": "our DFT code", "energy_above_hull_meV_per_atom": 39, "magnetic_order": "ferromagnetic"}, "notes_on_the_results": {"notes": ["By Löwdin's projections in our DFT code, Ir's d orbitals hold 8.07 electrons, and dxy + dx²−y² − (dxz + dyz)/2 − dz² is +0.17, with z along the axis of Vzz. These counts move charge from anions to cations, so they compare only between sites with like neighbours, and to about 0.03 electron. A positive imbalance makes Vzz more positive, but uneven p orbitals, which aren't counted, often outweigh it.", "The gradient at Ir is less sure than the known error says.", "The gradient at Ni1, Ni2 and Ni3 is less sure than the known error says. In our repeats of gradients over 0.3 × 10²¹ V/m² that passed our other checks, our DFT code's and VASP's sizes differed by over a quarter at 17 of 48 sites of Ni, against 4% of the sites of most other elements.", "At Ni1, Ni2, Ni3 and Zn, a coarser mesh of k-points may change the gradient by up to a quarter, or by 0.04 × 10²¹ V/m² where it is small.", "Where the asymmetry is near 1, Vzz's sign and axis say little."]}, "run_times": {"this_property": ["Our DFT code, r²SCAN single point with electric field gradients (8 atoms, 17×17×17 k-mesh, spin-polarised): 5.0 min on 16 vCPUs (Intel Xeon).", "Our DFT code, r²SCAN single point with electric field gradients on a coarser k-mesh as a check (8 atoms, 13×13×13 k-mesh, spin-polarised): 87 s on 16 vCPUs (Intel Xeon).", "Our DFT code, r²SCAN single point (8 atoms, 10×10×10 k-mesh, spin-polarised): 71 s on 16 vCPUs (AMD EPYC).", "Together these used 2.0 vCPU-hours."]}}